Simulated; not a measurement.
{"formula": "Ca2PdP3", "space_group": "Fmmm", "property": "orbital make-up of the electronic states", "method": {"name": "r²SCAN, with Löwdin's projections of the states", "program": "our DFT code", "known_error": "In our tests on 61 crystals, our DFT code and VASP agreed within 0.05 eV on a centre and 1 point on a share nine times in ten, but another choice of orbitals often changes a share by 10 to 60% of itself, and typically moves a centre by 0.1 eV, or by 0.3 for an early metal's d and 0.7 for a metal's p."}, "notes": ["Our DFT code projects the states on free atoms' orbitals, made orthogonal by Löwdin's method, and our own script averages over energy, so counts and shares are approximate.", "A shell's centre is the mean energy of the middle 80% of its filled states, over all its element's atoms, and its marks are the means around their 10% and 90% points. Its count includes its share of the bonds, so a formally empty shell has one too.", "Energies are from the Fermi level, and states are counted down to −12 eV, or −17 for P 3p. A shell may have gaps between its marks, so its centre is a mean and needn't be a level. Weight in a distant band can pull a mark far out, and the centre too.", "Densities of states are of both spins, and are converged to about 5%, except beside narrow peaks and in dips. Those at the Fermi level are averaged over about 0.1 eV, so beside a steep edge they take in its tail.", "The rest of the states lies in shells that aren't named, such as most elements' outer s, or in no orbital, as between the atoms. Most metals' empty p shells aren't projected on, so their neighbours' counts and shares take in part of that weight.", "The empty d shell of Ca is projected on for the shares, and not for the counts.", "The d shell of Ca is wide enough to take in part of the neighbours' states, so its weight at the Fermi level can be too high."], "values": {"filled_shells": {"Pd 4d": {"electrons_per_atom": 9.4, "centre_eV": -3.76, "lower_mark_eV": -5.5, "upper_mark_eV": -2.0}, "P 3p": {"electrons_per_atom": 4.0, "centre_eV": -3.79, "lower_mark_eV": -7.5, "upper_mark_eV": -1.0}}, "states_at_the_fermi_level_per_eV_per_atom": 0.33, "mean_states_per_eV_per_atom_in_ranges_from_the_fermi_level": {"−1.5 to 0 eV": 0.36, "−0.3 to 0 eV": 0.27, "0 to 0.3 eV": 0.27, "0 to 1.5 eV": 0.27}, "shares_at_the_fermi_level_percent": {"P 3p": 58, "Ca 3d": 21, "Pd 4d": 10, "the rest": 10}, "states_at_the_fermi_level_per_eV_per_atom_of_its_element": {"Ca 3d": 0.21, "Pd 4d": 0.21, "P 3p": 0.39}}, "structure": {"cell": {"a": 8.266, "b": 8.778, "c": 13.16}, "sites": [["Ca", "8f", 0.25, 0.25, 0.25], ["Ca", "8g", 0.2453, 0, 0], ["Pd", "8i", 0, 0, 0.3244], ["P", "8i", 0, 0, 0.147], ["P", "16m", 0, 0.2276, 0.4171]], "relaxed_in": "r²SCAN", "starting_structure": "a calculated one from the Alexandria database"}, "ground_state": {"method": "r²SCAN", "program": "our DFT code", "energy_above_hull_meV_per_atom": 115, "magnetic_order": "none"}, "notes_on_the_results": {"notes": ["Within 1.5 eV of the Fermi level the density of states, per eV and atom and averaged over about 0.1 eV, is highest (0.55) at the lower end of that range. Within 1.5 eV of the Fermi level it is lowest (0.15) at +0.85 eV.", "The remaining notes are on the crystal's structure and ground state.", "Another structure of this formula, one built by analogy with a form of Ba₂PdP₃, in space group P2_1/c, lies 56 meV per atom below the crystal."]}, "run_times": {"this_property": ["Our DFT code, r²SCAN single point with density of states, 2 runs (12 atoms, 7×7×7 k-mesh, 12×12×12 k-mesh for the density of states): 23 to 53 s each on 16 vCPUs.", "Of these, the runs added for the analysis of the shells (methods run: r²SCAN) used 14 vCPU-minutes.", "Of these, the runs added for the analysis of the Fermi level (methods run: r²SCAN) used 6.1 vCPU-minutes.", "A calculation may also rest on runs that weren't added for it."]}}